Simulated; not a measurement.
{"formula": "CuBSeS", "space_group": "Cc", "property": "infrared spectrum", "method": {"name": "r²SCAN, from the harmonic vibrations at Γ and the Born charges", "program": "dft", "known_error": "In our tests of r²SCAN on 200 measured infrared and Raman lines of 41 crystals, half of the frequencies were within 1.6% and nine in ten within 7%, soft ones worst, but no intensity was compared with a measurement."}, "notes": ["By symmetry, the optical modes are 10A′ + 11A″, seen in both Raman and infrared spectra.", "Only a few kinds of bond are examined in naming a mode's motion, so it may also stretch others.", "The lines are at their harmonic, transverse frequencies. Stability away from Γ wasn't calculated. Intensities are areas, averaged over directions and for a mole of the formula as it's written. A relative one has the largest as 100. Brackets give the direction of the field that is absorbed. Only the main shares of the kinetic energy are given.", "The remaining notes are on the crystal's structure and ground state.", "r²SCAN puts Cu's and Ag's filled d levels too high, so such a compound's gap is typically 0.6 to 1.1 eV too narrow, and can close."], "caution": "Some of these results are doubtful; see the notes after them.", "values": {"infrared_active_lines": 21, "strongest_line_cm-1": 505, "its_intensity_km_per_mol": 307, "total_intensity_km_per_mol": 1109, "highest_polar_longitudinal_frequency_cm-1": 649, "lines": [{"frequency_cm-1": 90, "symmetry": "A″ (∥ b)", "relative_intensity": 0, "raman_active": true, "kinetic_energy": "Cu 67%, Se 25%"}, {"frequency_cm-1": 91, "symmetry": "A′ (⊥ b)", "relative_intensity": 0, "raman_active": true, "kinetic_energy": "Cu 71%, Se 18%"}, {"frequency_cm-1": 121, "symmetry": "A″ (∥ b)", "relative_intensity": 0, "raman_active": true, "kinetic_energy": "Cu 93%"}, {"frequency_cm-1": 146, "symmetry": "A′ (⊥ b)", "relative_intensity": 0, "raman_active": true, "kinetic_energy": "Cu 58%, Se 33%"}, {"frequency_cm-1": 173, "symmetry": "A″ (∥ b)", "relative_intensity": 3, "raman_active": true, "kinetic_energy": "Cu 59%, Se 34%"}, {"frequency_cm-1": 182, "symmetry": "A′ (⊥ b)", "relative_intensity": 4, "raman_active": true, "kinetic_energy": "Cu 64%, Se 19%"}, {"frequency_cm-1": 220, "symmetry": "A″ (∥ b)", "relative_intensity": 0, "raman_active": true, "kinetic_energy": "Se 74%, Cu 25%"}, {"frequency_cm-1": 222, "symmetry": "A′ (⊥ b)", "relative_intensity": 0, "raman_active": true, "kinetic_energy": "Se 76%, Cu 22%"}, {"frequency_cm-1": 230, "symmetry": "A″ (∥ b)", "relative_intensity": 0, "raman_active": true, "kinetic_energy": "Se 85%"}, {"frequency_cm-1": 257, "symmetry": "A′ (⊥ b)", "relative_intensity": 0, "raman_active": true, "kinetic_energy": "Se 43%, S 42%"}, {"frequency_cm-1": 315, "symmetry": "A″ (∥ b)", "relative_intensity": 0, "raman_active": true, "kinetic_energy": "S 74%, Se 18%"}, {"frequency_cm-1": 316, "symmetry": "A′ (⊥ b)", "relative_intensity": 0, "raman_active": true, "kinetic_energy": "S 75%"}, {"frequency_cm-1": 337, "symmetry": "A′ (⊥ b)", "relative_intensity": 2, "raman_active": true, "kinetic_energy": "S 86%"}, {"frequency_cm-1": 340, "symmetry": "A″ (∥ b)", "relative_intensity": 0, "raman_active": true, "kinetic_energy": "S 82%"}, {"frequency_cm-1": 376, "symmetry": "A″ (∥ b)", "relative_intensity": 0, "raman_active": true, "kinetic_energy": "S 86%"}, {"frequency_cm-1": 505, "symmetry": "A′ (⊥ b)", "relative_intensity": 100, "raman_active": true, "kinetic_energy": "B 88%", "motion": "stretches B–Se"}, {"frequency_cm-1": 540, "symmetry": "A″ (∥ b)", "relative_intensity": 14, "raman_active": true, "kinetic_energy": "B 88%", "motion": "stretches B–Se and B–S"}, {"frequency_cm-1": 557, "symmetry": "A′ (⊥ b)", "relative_intensity": 46, "raman_active": true, "kinetic_energy": "B 81%, S 19%", "motion": "stretches B–S"}, {"frequency_cm-1": 591, "symmetry": "A″ (∥ b)", "relative_intensity": 24, "raman_active": true, "kinetic_energy": "B 96%", "motion": "stretches B–Se"}, {"frequency_cm-1": 620, "symmetry": "A′ (⊥ b)", "relative_intensity": 94, "raman_active": true, "kinetic_energy": "B 86%", "motion": "stretches B–S and B–Se"}, {"frequency_cm-1": 630, "symmetry": "A″ (∥ b)", "relative_intensity": 70, "raman_active": true, "kinetic_energy": "B 87%", "motion": "stretches B–S"}]}, "structure": {"cell": {"a": 7.272, "b": 7.272, "c": 5.846, "beta": 127.08}, "sites": [["Cu", "4a", 0, 0.137, 0], ["B", "4a", 0.0228, 0.385, 0.5011], ["Se", "4a", 0.165, 0.1479, 0.7502], ["S", "4a", 0.1161, 0.4019, 0.2516]], "relaxed_in": "r²SCAN", "starting_structure": "a calculated one from the Open Quantum Materials Database"}, "ground_state": {"method": "r²SCAN", "program": "dft", "energy_above_hull_meV_per_atom": 35, "magnetic_order": "none"}, "notes_on_the_results": {"notes": ["The second strongest line, at 620 cm⁻¹, is 94% as strong as the strongest, so a small error could make them change places.", "The Born charges, as means over directions and each element's atoms, are 0.61 for Cu, 1.78 for B, −1.08 for Se and −1.30 for S. A line's dipole needn't follow from the mean Born charges, since their principal values run from −1.69 to −0.66 for Se and from −2.04 to −0.83 for S."]}, "run_times": {"this_property": ["r²SCAN DFPT Γ-point phonons, permittivity and Born charges with their ground state (8 atoms, 120 k-points, further k-points of its own for the field's response): 44 s on 16 vCPUs (AMD EPYC)."]}}